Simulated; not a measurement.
{"series": "Monolayers of SnS's type, with Ge and Se above, X and Se below", "what_changes": "the element X", "about": "These values are gathered from the members' own records, and the series may have further members that aren't given here. A pair of members is compared in the methods that have both. The methods disagree on it if two put it in opposite orders, each by more than any stated margin, and it's otherwise too close to tell if one is within that margin. Signs are counted likewise. A percentage is null where the mean size is within the margin. Agreement between methods doesn't show that they're right.", "quantities": [{"quantity": "the size of the polarisation along x, in pC/m", "methods_and_checks": ["Plane-wave PAW DFT in VASP, for free-standing layers with static nuclei, each in its method's own structure. Any values in HSE06 or the RPA are instead single points on the r²SCAN+rVV10 structures. Each layer's type of structure is assumed, and it may never have been made in that form. The layer has two puckered planes, in a rectangular cell of 4 atoms. Its polar shift is the metals' along x (armchair), against the chalcogens that they face across the layer. The barrier is the top of the path over the polar form, with that form's lattice held. A free lattice could instead turn its polar axis by way of the form with the shift along the diagonal, which lies far lower. Polarisations, energies and gaps weren't checked against measurements. r²SCAN+rVV10's polar displacements are 21% off those measured in bulk crystals."], "members": [{"member": "GeSe", "note": "In r²SCAN+rVV10 and r²SCAN another form lies lower. In PBEsol and LDA its energies are single points with 20×20 k-points, which is finer than in most cases. Its own record lists a doubt.", "r²SCAN+rVV10": 494.0, "r²SCAN": 513.0, "PBEsol": 285.0, "LDA": 284.0, "HSE06": 489.0}, {"member": "PbGeSe₂ (Ge and Se above, Pb and Se below)", "note": "In r²SCAN+rVV10 another form lies lower.", "r²SCAN+rVV10": 304.0, "r²SCAN": 324.0, "PBEsol": 239.0, "LDA": 238.0, "HSE06": 300.0}, {"member": "SnGeSe₂ (Ge and Se above, Sn and Se below)", "note": "In LDA its energies are single points with 20×20 k-points, which is finer than in most cases.", "r²SCAN+rVV10": 410.0, "r²SCAN": 441.0, "PBEsol": 252.0, "LDA": 251.0, "HSE06": 406.0}], "agreement": {"margin": 2.0, "all methods": {"on_each_member's_sign": {"agree": 3, "disagree": 0}, "on_each_pair's_order": {"agree": 3, "disagree": 0}}, "r²SCAN against r²SCAN+rVV10": {"on_each_member's_sign": {"agree": 3, "disagree": 0}, "on_each_pair's_order": {"agree": 3, "disagree": 0}, "mean_difference": 23.3, "mean_absolute_difference_as_percent_of_the_mean_size": 5.8, "mean_absolute_difference_in_changes_between_members_as_percent_of_their_mean_size": 6.3}, "PBEsol against r²SCAN+rVV10": {"on_each_member's_sign": {"agree": 3, "disagree": 0}, "on_each_pair's_order": {"agree": 3, "disagree": 0}, "mean_difference": -144.0, "mean_absolute_difference_as_percent_of_the_mean_size": 35.8, "mean_absolute_difference_in_changes_between_members_as_percent_of_their_mean_size": 75.8}, "LDA against r²SCAN+rVV10": {"on_each_member's_sign": {"agree": 3, "disagree": 0}, "on_each_pair's_order": {"agree": 3, "disagree": 0}, "mean_difference": -145.0, "mean_absolute_difference_as_percent_of_the_mean_size": 36.0, "mean_absolute_difference_in_changes_between_members_as_percent_of_their_mean_size": 75.8}, "HSE06 against r²SCAN+rVV10": {"on_each_member's_sign": {"agree": 3, "disagree": 0}, "on_each_pair's_order": {"agree": 3, "disagree": 0}, "mean_difference": -4.33, "mean_absolute_difference_as_percent_of_the_mean_size": 1.1, "mean_absolute_difference_in_changes_between_members_as_percent_of_their_mean_size": 0.5}}}, {"quantity": "the barrier to uniform reversal with the lattice held, in meV per cell", "methods_and_checks": ["Plane-wave PAW DFT in VASP, for free-standing layers with static nuclei, each in its method's own structure. Any values in HSE06 or the RPA are instead single points on the r²SCAN+rVV10 structures. Each layer's type of structure is assumed, and it may never have been made in that form. The layer has two puckered planes, in a rectangular cell of 4 atoms. Its polar shift is the metals' along x (armchair), against the chalcogens that they face across the layer. The barrier is the top of the path over the polar form, with that form's lattice held. A free lattice could instead turn its polar axis by way of the form with the shift along the diagonal, which lies far lower. Polarisations, energies and gaps weren't checked against measurements. r²SCAN+rVV10's polar displacements are 21% off those measured in bulk crystals."], "members": [{"member": "GeSe", "note": "In r²SCAN+rVV10 and r²SCAN another form lies lower. In PBEsol and LDA its energies are single points with 20×20 k-points, which is finer than in most cases. Its own record lists a doubt.", "r²SCAN+rVV10": 391.85, "r²SCAN": 500.38, "PBEsol": 22.8, "LDA": 19.46, "HSE06": 366.29}, {"member": "PbGeSe₂ (Ge and Se above, Pb and Se below)", "note": "In r²SCAN+rVV10 another form lies lower.", "r²SCAN+rVV10": 152.78, "r²SCAN": 194.05, "PBEsol": 54.48, "LDA": 46.91, "HSE06": 150.74}, {"member": "SnGeSe₂ (Ge and Se above, Sn and Se below)", "note": "In LDA its energies are single points with 20×20 k-points, which is finer than in most cases.", "r²SCAN+rVV10": 288.33, "r²SCAN": 404.32, "PBEsol": 33.97, "LDA": 29.14, "HSE06": 275.4}], "agreement": {"margin": 0.5, "all methods": {"on_each_member's_sign": {"agree": 3, "disagree": 0}, "on_each_pair's_order": {"agree": 0, "disagree": 3}}, "r²SCAN against r²SCAN+rVV10": {"on_each_member's_sign": {"agree": 3, "disagree": 0}, "on_each_pair's_order": {"agree": 3, "disagree": 0}, "mean_difference": 88.6, "mean_absolute_difference_as_percent_of_the_mean_size": 31.9, "mean_absolute_difference_in_changes_between_members_as_percent_of_their_mean_size": 31.3}, "PBEsol against r²SCAN+rVV10": {"on_each_member's_sign": {"agree": 3, "disagree": 0}, "on_each_pair's_order": {"agree": 0, "disagree": 3}, "mean_difference": -241.0, "mean_absolute_difference_as_percent_of_the_mean_size": 86.6, "mean_absolute_difference_in_changes_between_members_as_percent_of_their_mean_size": 113.3}, "LDA against r²SCAN+rVV10": {"on_each_member's_sign": {"agree": 3, "disagree": 0}, "on_each_pair's_order": {"agree": 0, "disagree": 3}, "mean_difference": -246.0, "mean_absolute_difference_as_percent_of_the_mean_size": 88.5, "mean_absolute_difference_in_changes_between_members_as_percent_of_their_mean_size": 111.5}, "HSE06 against r²SCAN+rVV10": {"on_each_member's_sign": {"agree": 3, "disagree": 0}, "on_each_pair's_order": {"agree": 3, "disagree": 0}, "mean_difference": -13.5, "mean_absolute_difference_as_percent_of_the_mean_size": 4.9, "mean_absolute_difference_in_changes_between_members_as_percent_of_their_mean_size": 9.8}}}, {"quantity": "the energy with no polar shift over the polar form's, on that form's lattice, in meV per cell", "methods_and_checks": ["Plane-wave PAW DFT in VASP, for free-standing layers with static nuclei, each in its method's own structure. Any values in HSE06 or the RPA are instead single points on the r²SCAN+rVV10 structures. Each layer's type of structure is assumed, and it may never have been made in that form. The layer has two puckered planes, in a rectangular cell of 4 atoms. Its polar shift is the metals' along x (armchair), against the chalcogens that they face across the layer. The barrier is the top of the path over the polar form, with that form's lattice held. A free lattice could instead turn its polar axis by way of the form with the shift along the diagonal, which lies far lower. Polarisations, energies and gaps weren't checked against measurements. r²SCAN+rVV10's polar displacements are 21% off those measured in bulk crystals."], "members": [{"member": "GeSe", "note": "In r²SCAN+rVV10 and r²SCAN another form lies lower. In PBEsol and LDA its energies are single points with 20×20 k-points, which is finer than in most cases. Its own record lists a doubt.", "r²SCAN+rVV10": 556.0, "r²SCAN": 737.56, "PBEsol": 29.52, "LDA": 25.92, "HSE06": 518.86}, {"member": "PbGeSe₂ (Ge and Se above, Pb and Se below)", "note": "In r²SCAN+rVV10 another form lies lower.", "r²SCAN+rVV10": 220.46, "r²SCAN": 269.48, "PBEsol": 94.6, "LDA": 82.32, "HSE06": 211.54}, {"member": "SnGeSe₂ (Ge and Se above, Sn and Se below)", "note": "In LDA its energies are single points with 20×20 k-points, which is finer than in most cases.", "r²SCAN+rVV10": 332.49, "r²SCAN": 483.58, "PBEsol": 53.96, "LDA": 46.13, "HSE06": 312.97}], "agreement": {"margin": 0.5, "all methods": {"on_each_member's_sign": {"agree": 3, "disagree": 0}, "on_each_pair's_order": {"agree": 0, "disagree": 3}}, "r²SCAN against r²SCAN+rVV10": {"on_each_member's_sign": {"agree": 3, "disagree": 0}, "on_each_pair's_order": {"agree": 3, "disagree": 0}, "mean_difference": 127.0, "mean_absolute_difference_as_percent_of_the_mean_size": 34.4, "mean_absolute_difference_in_changes_between_members_as_percent_of_their_mean_size": 39.5}, "PBEsol against r²SCAN+rVV10": {"on_each_member's_sign": {"agree": 3, "disagree": 0}, "on_each_pair's_order": {"agree": 0, "disagree": 3}, "mean_difference": -310.0, "mean_absolute_difference_as_percent_of_the_mean_size": 83.9, "mean_absolute_difference_in_changes_between_members_as_percent_of_their_mean_size": 119.4}, "LDA against r²SCAN+rVV10": {"on_each_member's_sign": {"agree": 3, "disagree": 0}, "on_each_pair's_order": {"agree": 0, "disagree": 3}, "mean_difference": -318.0, "mean_absolute_difference_as_percent_of_the_mean_size": 86.1, "mean_absolute_difference_in_changes_between_members_as_percent_of_their_mean_size": 116.8}, "HSE06 against r²SCAN+rVV10": {"on_each_member's_sign": {"agree": 3, "disagree": 0}, "on_each_pair's_order": {"agree": 3, "disagree": 0}, "mean_difference": -21.9, "mean_absolute_difference_as_percent_of_the_mean_size": 5.9, "mean_absolute_difference_in_changes_between_members_as_percent_of_their_mean_size": 8.4}}}, {"quantity": "the polar shift along x, in Å", "methods_and_checks": ["Plane-wave PAW DFT in VASP, for free-standing layers with static nuclei, each in its method's own structure. Any values in HSE06 or the RPA are instead single points on the r²SCAN+rVV10 structures. Each layer's type of structure is assumed, and it may never have been made in that form. The layer has two puckered planes, in a rectangular cell of 4 atoms. Its polar shift is the metals' along x (armchair), against the chalcogens that they face across the layer. The barrier is the top of the path over the polar form, with that form's lattice held. A free lattice could instead turn its polar axis by way of the form with the shift along the diagonal, which lies far lower. Polarisations, energies and gaps weren't checked against measurements. r²SCAN+rVV10's polar displacements are 21% off those measured in bulk crystals."], "members": [{"member": "GeSe", "note": "In r²SCAN+rVV10 and r²SCAN another form lies lower. In PBEsol and LDA its energies are single points with 20×20 k-points, which is finer than in most cases. Its own record lists a doubt.", "r²SCAN+rVV10": 0.577, "r²SCAN": 0.648, "PBEsol": 0.245, "LDA": 0.233}, {"member": "PbGeSe₂ (Ge and Se above, Pb and Se below)", "note": "In r²SCAN+rVV10 another form lies lower.", "r²SCAN+rVV10": 0.379, "r²SCAN": 0.422, "PBEsol": 0.278, "LDA": 0.263}, {"member": "SnGeSe₂ (Ge and Se above, Sn and Se below)", "note": "In LDA its energies are single points with 20×20 k-points, which is finer than in most cases.", "r²SCAN+rVV10": 0.499, "r²SCAN": 0.578, "PBEsol": 0.259, "LDA": 0.245}], "agreement": {"margin": 0.01, "all methods": {"on_each_member's_sign": {"agree": 3, "disagree": 0}, "on_each_pair's_order": {"agree": 0, "disagree": 3}}, "r²SCAN against r²SCAN+rVV10": {"on_each_member's_sign": {"agree": 3, "disagree": 0}, "on_each_pair's_order": {"agree": 3, "disagree": 0}, "mean_difference": 0.0643, "mean_absolute_difference_as_percent_of_the_mean_size": 13.3, "mean_absolute_difference_in_changes_between_members_as_percent_of_their_mean_size": 18.2}, "PBEsol against r²SCAN+rVV10": {"on_each_member's_sign": {"agree": 3, "disagree": 0}, "on_each_pair's_order": {"agree": 0, "disagree": 3}, "mean_difference": -0.224, "mean_absolute_difference_as_percent_of_the_mean_size": 46.3, "mean_absolute_difference_in_changes_between_members_as_percent_of_their_mean_size": 116.7}, "LDA against r²SCAN+rVV10": {"on_each_member's_sign": {"agree": 3, "disagree": 0}, "on_each_pair's_order": {"agree": 0, "disagree": 3}, "mean_difference": -0.238, "mean_absolute_difference_as_percent_of_the_mean_size": 49.1, "mean_absolute_difference_in_changes_between_members_as_percent_of_their_mean_size": 115.2}}}, {"quantity": "the gap, in eV", "methods_and_checks": ["Plane-wave PAW DFT in VASP, for free-standing layers with static nuclei, each in its method's own structure. Any values in HSE06 or the RPA are instead single points on the r²SCAN+rVV10 structures. Each layer's type of structure is assumed, and it may never have been made in that form. The layer has two puckered planes, in a rectangular cell of 4 atoms. Its polar shift is the metals' along x (armchair), against the chalcogens that they face across the layer. The barrier is the top of the path over the polar form, with that form's lattice held. A free lattice could instead turn its polar axis by way of the form with the shift along the diagonal, which lies far lower. Polarisations, energies and gaps weren't checked against measurements. r²SCAN+rVV10's polar displacements are 21% off those measured in bulk crystals."], "members": [{"member": "GeSe", "note": "In r²SCAN+rVV10 and r²SCAN another form lies lower. In PBEsol and LDA its energies are single points with 20×20 k-points, which is finer than in most cases. Its own record lists a doubt.", "r²SCAN+rVV10": 1.577, "r²SCAN": 1.799, "PBEsol": 0.867, "PBEsol with spin–orbit coupling": 0.84, "LDA": 0.807, "HSE06": 1.878}, {"member": "PbGeSe₂ (Ge and Se above, Pb and Se below)", "note": "In r²SCAN+rVV10 another form lies lower.", "r²SCAN+rVV10": 1.257, "r²SCAN": 1.31, "PBEsol": 0.991, "LDA": 0.948, "HSE06": 1.479}, {"member": "SnGeSe₂ (Ge and Se above, Sn and Se below)", "note": "In LDA its energies are single points with 20×20 k-points, which is finer than in most cases.", "r²SCAN+rVV10": 1.341, "r²SCAN": 1.454, "PBEsol": 0.813, "PBEsol with spin–orbit coupling": 0.773, "LDA": 0.766, "HSE06": 1.586}], "agreement": {"margin": 0.02, "all methods": {"on_each_member's_sign": {"agree": 3, "disagree": 0}, "on_each_pair's_order": {"agree": 1, "disagree": 2}}, "r²SCAN against r²SCAN+rVV10": {"on_each_member's_sign": {"agree": 3, "disagree": 0}, "on_each_pair's_order": {"agree": 3, "disagree": 0}, "mean_difference": 0.129, "mean_absolute_difference_as_percent_of_the_mean_size": 9.3, "mean_absolute_difference_in_changes_between_members_as_percent_of_their_mean_size": 52.8}, "PBEsol against r²SCAN+rVV10": {"on_each_member's_sign": {"agree": 3, "disagree": 0}, "on_each_pair's_order": {"agree": 1, "disagree": 2}, "mean_difference": -0.501, "mean_absolute_difference_as_percent_of_the_mean_size": 36.0, "mean_absolute_difference_in_changes_between_members_as_percent_of_their_mean_size": 138.8}, "LDA against r²SCAN+rVV10": {"on_each_member's_sign": {"agree": 3, "disagree": 0}, "on_each_pair's_order": {"agree": 1, "disagree": 2}, "mean_difference": -0.551, "mean_absolute_difference_as_percent_of_the_mean_size": 39.6, "mean_absolute_difference_in_changes_between_members_as_percent_of_their_mean_size": 144.1}, "HSE06 against r²SCAN+rVV10": {"on_each_member's_sign": {"agree": 3, "disagree": 0}, "on_each_pair's_order": {"agree": 3, "disagree": 0}, "mean_difference": 0.256, "mean_absolute_difference_as_percent_of_the_mean_size": 18.4, "mean_absolute_difference_in_changes_between_members_as_percent_of_their_mean_size": 24.7}, "PBEsol with spin–orbit coupling against r²SCAN+rVV10": {"on_each_member's_sign": {"agree": 2, "disagree": 0}, "on_each_pair's_order": {"agree": 1, "disagree": 0}, "mean_difference": -0.652, "mean_absolute_difference_as_percent_of_the_mean_size": 44.7, "mean_absolute_difference_in_changes_between_members_as_percent_of_their_mean_size": 71.6}}}]}